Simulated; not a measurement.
{"formula": "Mn2Ni9Te", "space_group": "P4/mmm", "property": "magnetocrystalline anisotropy and orbital moments", "method": {"name": "r²SCAN with spin–orbit coupling, in the projected form, by second variation, summed by tetrahedra", "program": "dft", "known_error": "On 20 ferromagnetic metals in our tests, given their measured structures and orders, it had the measured easy direction for 16 and the anisotropy constant within a factor of two for 10, but another order can reverse its sign. r²SCAN has no unique form for spins that can tilt. On 60 random magnets with small cells, in the DFT code but with smearing, older PAW data and coarser k-meshes, the spin–orbit part in its multicollinear form, which we trust less, differed from the projected form's by a median of 21%, and had the other sign for 6. In the projected form, second variation came within 10% of self-consistent runs for 56 of the 58 of those that had both."}, "notes": ["These values belong to the calculated collinear order, which may well not be the real one, and another order would have others.", "The anisotropy is for 0 K, and includes the dipolar energy. We haven't tested the orbital moments against measurements.", "An element's sites are numbered as they come in the structure.", "The remaining notes are on the crystal's structure and ground state.", "r²SCAN can give a metal moments that are too large, or that the real one lacks, and can choose the wrong order."], "caution": "Some of these results are doubtful; see the notes after them.", "structure": {"cell": {"a": 3.613, "c": 10.829}, "sites": [["Mn", "2g", 0, 0, 0.3417], ["Ni", "1c", 0.5, 0.5, 0], ["Ni", "2e", 0, 0.5, 0.5], ["Ni", "2h", 0.5, 0.5, 0.3376], ["Ni", "4i", 0, 0.5, 0.1784], ["Te", "1a", 0, 0, 0]], "relaxed_in": "r²SCAN", "starting_structure": "a calculated one from the Alexandria database"}, "values": {"anisotropy_constant_MJ_per_m3": 0.032, "anisotropy_energy_meV_per_magnetic_atom": 0.0028, "easy_axis": "c", "direction_is_clear_of_the_k_point_error": false, "spin_magnetisation_T": 1.04, "orbital_moments_μB": {"spins along c": {"Mn": 0.013, "Ni1": 0.014, "Ni2": 0.041, "Ni3": 0.043, "Ni4": 0.038}, "spins along a": {"Mn": 0.014, "Ni1": 0.029, "Ni2": 0.038, "Ni3": 0.043, "Ni4": 0.033}}}, "ground_state": {"method": "r²SCAN", "program": "dft", "energy_above_hull_meV_per_atom": 61, "magnetic_order": "ferromagnetic", "kind_of_order_is_decided_in_this_method": false}, "notes_on_the_results": {"notes": ["Spin–orbit coupling is added to the collinear state by second variation. In r²SCAN the spin moments within atomic spheres are Mn 3.59, Ni1 0.33, Ni2 0.79, Ni3 0.82, Ni4 0.59, Te 0.05 μB. The magnetic atoms are taken to be those of Mn, Ni2, Ni3 and Ni4.", "The easy axis comes out as c. Spins at right angles to it, along a, cost 0.0028 meV per magnetic atom more, so K = 0.032 MJ/m³, to within about 0.063 from the k-points and how they are summed. K is too near its error, so which direction is easier isn't settled.", "In meV per magnetic atom, the energy along a less that along c is made of +0.0245 from spin–orbit coupling in second variation with smearing, −0.0111 from removing the smearing and −0.0106 from the dipolar fields between the atoms (without a sample's shape). Half the change in each element's spin–orbit energy is Mn −0.0032, Ni +0.0364, Te −0.0116. That splits what two elements cause together equally between them, and would add up to the first part if second order were exact.", "Orbital moments are means over a site's atoms, projected on orthogonalised (Löwdin) atomic orbitals, in second variation, and positive where parallel to the atom's spin.", "The anisotropy field 2|K|/M would be 0.076 T and the hardness 0.19, but no field, magnetic hardness or energy product is given as a value, since K's sign isn't settled.", "The dipolar part is summed over the spin density of the run without spin–orbit coupling. It leaves out each atom's field on itself, taking an atom to be all the points that lie nearest to it.", "In its projected form, r²SCAN sees the spin density only along the direction that is being tested, so a tilt of the spins away from that direction has no exchange field.", "The finest k-mesh has 7,776 points. The directions' energies are summed on it by tetrahedra, which have no smearing but converge more slowly with the k-mesh. The density, the spin and orbital moments and the elements' shares have a Gaussian smearing of 0.1 eV. The PAW data and the cutoff, of 528 eV, are the defaults of the DFT code.", "The remaining notes are on the crystal's structure and ground state.", "The magnetic order is undecided, since the lowest states are too close to rank with confidence."]}, "run_times": {"this_property": ["r²SCAN single point (12 atoms, 288 k-points, spin-polarised): 60 s on 4 vCPUs (Intel Xeon).", "NumPy and SciPy, dipolar sum over the spin density: 11 s on 4 vCPUs (Intel Xeon).", "r²SCAN single point with force-theorem magnetic anisotropy, continued from the converged state, 2 runs (12 atoms, 288 k-points, spin-polarised): 10 min (2,304-point k-mesh for the non-self-consistent bands) and 22 min (7,776-point k-mesh for the non-self-consistent bands) on 4 vCPUs (Intel Xeon).", "Together these used 2.2 vCPU-hours."]}}